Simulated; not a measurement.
{"formula": "ZrTa2Ru2", "space_group": "Cmcm", "property": "relaxed structure and formation energy", "method": {"name": "r²SCAN", "program": "dft", "known_error": "On alloys and other crystals with few anions or none in our tests, it missed measured formation enthalpies by 0.05 eV per atom and volumes by 1.5% on average. Its competing phases and elements may have used any of our builds. Put on one zero, their energies agreed within 0.13 meV per atom in nine of ten, but about one magnetic run in fifty ended in another state."}, "notes": ["A learned potential took the relaxation's first steps, and DFT finished it. No distortion of lower symmetry was looked for, except any that an order of spins or orbitals brings, so the crystal may be unstable against one.", "The values with spin–orbit coupling rest on a further run, with no atom moved. All the others leave it out.", "The hull is built from a list of measured and predicted phases of these elements, in the same method. Most of those were relaxed by a learned potential and then loosely by DFT, which in a few left the potential's cell as it was.", "In our tests the cohesive energies of 22 transition metals missed by 0.4 eV per atom on average, and a compound carries its elements' errors in proportion.", "The states at the Fermi level are averaged over about 0.1 eV.", "A label such as Ta1 counts that element's sites, in the structure's order.", "The formation energy is relative to ω-Zr (lower in r²SCAN than its usual form), bcc Ta and hcp Ru.", "Our list of phases has no other structure of this formula, so none was compared."], "values": {"formation_energy_eV_per_atom": -0.407, "energy_above_hull_meV_per_atom": 92, "cohesive_energy_eV_per_atom": 7.25, "band_gap_eV": 0.0, "states_at_fermi_level_per_eV_per_atom": 0.59, "unenhanced_sommerfeld_coefficient_mJ_per_K2_per_mol_of_atoms": 1.4, "density_g_per_cm3": 12.94, "volume_Å3_per_atom": 16.81, "magnetic_order": "none", "formation_energy_with_spin_orbit_eV_per_atom": -0.414, "band_gap_with_spin_orbit_eV": 0.0, "states_at_fermi_level_with_spin_orbit_per_eV_per_atom": 0.6, "dimensions_of_bonding": 3, "is_polar": false, "nearest_neighbours_Å": {"Ta–Ru": 2.68, "Zr–Ru": 2.78, "Ta–Ta": 2.79}, "neighbours": {"Zr": "6 Ru (4 at 2.78 and 2 at 2.80 Å), 6 Ta (2 at 2.98, 2 at 3.20 and 2 at 3.23 Å) and 2 Zr at 3.24 Å", "Ta1": "6 Ta (4 at 2.79 and 2 at 3.24 Å), 4 Ru (2 at 2.81 and 2 at 3.37 Å) and 4 Zr (2 at 2.98 and 2 at 3.23 Å)", "Ta2": "8 Ru (2 at 2.68, 4 at 2.78 and 2 at 2.79 Å), 4 Ta (2 at 3.12 and 2 at 3.24 Å) and 2 Zr at 3.20 Å", "Ru1": "4 Zr at 2.78 Å, 6 Ta (2 at 2.79, 2 at 2.81 and 2 at 3.37 Å) and 4 Ru (2 at 3.22 and 2 at 3.24 Å)", "Ru2": "6 Ta (2 at 2.68 and 4 at 2.78 Å), 2 Zr at 2.80 Å and 6 Ru (2 at 3.10, 2 at 3.22 and 2 at 3.24 Å)"}, "lowest_mixture_of_other_formulas": [{"formula": "Ta3Ru", "space_group": "P4/mmm", "share_of_atoms": 0.4, "formation_energy_eV_per_atom": -0.313, "structure_is_from": "Alexandria"}, {"formula": "ZrRu", "space_group": "Pm-3m", "share_of_atoms": 0.4, "formation_energy_eV_per_atom": -0.72, "structure_is_from": "the Materials Project"}, {"formula": "TaRu", "space_group": "P2/m", "share_of_atoms": 0.2, "formation_energy_eV_per_atom": -0.429, "structure_is_from": "our own calculations"}], "energy_above_that_mixture_meV_per_atom": 92}, "structure": {"cell": {"a": 3.235, "b": 23.003, "c": 4.519}, "sites": [["Zr", "4c", 0, 0.1454, 0.25], ["Ta", "4c", 0, 0.7542, 0.25], ["Ta", "4c", 0, 0.9533, 0.25], ["Ru", "4c", 0, 0.3543, 0.25], ["Ru", "4c", 0, 0.5462, 0.25]], "relaxed_in": "r²SCAN", "before_relaxation": {"source": "a calculated one from the Alexandria database", "space_group": "Cmcm", "cell": {"a": 3.269, "b": 23.017, "c": 4.544}, "sites": [["Zr", "4c", 0, 0.1455, 0.25], ["Ta", "4c", 0, 0.754, 0.25], ["Ta", "4c", 0, 0.9532, 0.25], ["Ru", "4c", 0, 0.3539, 0.25], ["Ru", "4c", 0, 0.5462, 0.25]]}}, "notes_on_the_results": {"notes": ["No lower state came from starting with parallel or opposed spins."]}, "run_times": {"relaxation_and_ground_state": ["The learned potential PET-MAD, first guess at the structure, which DFT may not use (10 atoms): 11 s on 4 vCPUs (AMD EPYC).", "r²SCAN single point, 4 runs (10 atoms): from 19 s (336 k-points, light settings) to 36 s (80 k-points, spin-polarised) on 4 vCPUs (Intel Xeon), summing to 1.9 min.", "r²SCAN single point, 8 runs (spin-polarised, light settings): from 12 s (10 atoms, 336 k-points) to 69 s (20 atoms, 168 k-points) on 16 vCPUs, summing to 3.6 min.", "r²SCAN relaxation, 2 runs (10 atoms): 8 s (336 k-points, 6 steps) and 12 s (540 k-points, 5 steps) on 16 vCPUs (AMD EPYC).", "r²SCAN single point with band energies (10 atoms, 405 k-points, bands at 239 k-points): 8 s on 16 vCPUs (AMD EPYC).", "r²SCAN single point with density of states (10 atoms, 140 k-points, 1,120-point k-mesh for the density of states): 7 s on 16 vCPUs (AMD EPYC).", "r²SCAN+SOC single point with density of states (10 atoms, 140 k-points, 1,120-point k-mesh for the density of states): 62 s on 16 vCPUs (Intel Xeon).", "Together these used 93 vCPU-minutes."]}}